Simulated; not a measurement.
{"formula": "Zr2TaIr3", "space_group": "Immm", "property": "electric field gradients and quadrupole couplings", "method": {"name": "r²SCAN", "program": "dft", "known_error": "These runs use's own PAW data, which differ from the ground state's."}, "notes": ["The gradients are for atoms at rest. Vzz is the tensor's principal value of largest size. A coupling is the size of eQVzz/h, for the isotope's tabulated quadrupole moment Q (Stone, IAEA, INDC(NDS)-0833, 2021). A site's number counts its element's sites in the structure's order.", "Spin–orbit coupling is left out, which can move the gradients at and beside Ta and Ir. In our tests it moved some heavy elements' by next to nothing, and Bi's in Bi₂Se₃ by over half."], "caution": "Some of these results are doubtful; see the notes after them.", "structure": {"cell": {"a": 3.324, "b": 4.312, "c": 14.95}, "sites": [["Zr", "4i", 0, 0, 0.3237], ["Ta", "2b", 0, 0.5, 0.5], ["Ir", "2d", 0.5, 0, 0.5], ["Ir", "4i", 0, 0, 0.1381]], "relaxed_in": "r²SCAN", "starting_structure": "a guess, made by putting other elements into another crystal's structure, and relaxing or resizing it with learned potentials"}, "values": {"sites": {"Zr": {"Vzz_1e21_V_per_m2": 1.75, "asymmetry": 0.84, "isotope": "91Zr", "quadrupole_coupling_size_MHz": 7.43, "highest_NQR_line_MHz": 2.02}, "Ta": {"Vzz_1e21_V_per_m2": 11.1, "asymmetry": 0.23, "isotope": "181Ta", "quadrupole_coupling_size_MHz": 855, "highest_NQR_line_MHz": 182}, "Ir1": {"Vzz_1e21_V_per_m2": 20.1, "asymmetry": 0.41, "Vzz_axis": "along a", "isotope": "191Ir", "quadrupole_coupling_size_MHz": 396, "highest_NQR_line_MHz": 204}, "Ir2": {"Vzz_1e21_V_per_m2": 27.5, "asymmetry": 0.18, "Vzz_axis": "along a", "isotope": "191Ir", "quadrupole_coupling_size_MHz": 542, "highest_NQR_line_MHz": 272}}}, "ground_state": {"method": "r²SCAN", "program": "dft", "energy_above_hull_meV_per_atom": 0, "magnetic_order": "none"}, "notes_on_the_results": {"notes": ["By Löwdin's projections in the DFT code, Ir1's d orbitals hold 7.99 electrons, and dxy + dx²−y² − (dxz + dyz)/2 − dz² is −0.05, with z along the axis of Vzz; Ir2's d orbitals hold 7.98 electrons, and dxy + dx²−y² − (dxz + dyz)/2 − dz² is −0.03, with z along the axis of Vzz. These counts move charge from anions to cations, so they compare only between sites with like neighbours, and to about 0.03 electron. A positive imbalance makes Vzz more positive, but uneven p orbitals, which aren't counted, often outweigh it.", "The gradient at Ir1 and Ir2 is less sure than the known error says.", "At Zr and Ta, a coarser mesh of k-points may change the gradient by up to a quarter, or by 0.04 × 10²¹ V/m² where it is small.", "Where the asymmetry is near 1, Vzz's sign and axis say little."]}, "run_times": {"this_property": ["r²SCAN single point with electric field gradients (6 atoms, 4,096 k-points): 2.7 min on 4 vCPUs (Intel Xeon).", "r²SCAN single point with electric field gradients on a coarser k-mesh as a check (6 atoms, 1,875 k-points): 1.9 min on 4 vCPUs (Intel Xeon).", "r²SCAN single point (6 atoms, 972 k-points): 28 s on 4 vCPUs (AMD EPYC).", "Together these used 20 vCPU-minutes."]}}